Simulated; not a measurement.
{"formula": "NaN2HO6", "space_group": "C2/c", "property": "orbital make-up of the electronic states", "method": {"name": "r²SCAN, with Löwdin's projections of the states", "program": "our DFT code", "known_error": "In our tests on 61 crystals, our DFT code and VASP agreed within 0.05 eV on a centre and 1 point on a share nine times in ten, but another choice of orbitals often changes a share by 10 to 60% of itself, and typically moves a centre by 0.1 eV, or by 0.3 for an early metal's d and 0.7 for a metal's p."}, "notes": ["Our DFT code projects the states on free atoms' orbitals, made orthogonal by Löwdin's method, and our own script averages over energy, so counts and shares are approximate.", "A shell's centre is the mean energy of the middle 80% of its filled states, over all its element's atoms, and its marks are the means around their 10% and 90% points. Its count includes its share of the bonds, so a formally empty shell has one too.", "Energies are from the valence-band top, and states are counted down to −12 eV. A shell may have gaps between its marks, so its centre is a mean and needn't be a level. Weight in a distant band can pull a mark far out, and the centre too.", "The shares of the highest filled and the lowest empty state are means over any states that are degenerate with them. Those within 0.3 eV can differ, since a flatter band nearby can outweigh that state.", "The rest of the states lies in shells that aren't named, such as most elements' outer s, or in no orbital, as between the atoms. Most metals' empty p shells aren't projected on, so their neighbours' counts and shares take in part of that weight.", "The remaining notes are on the crystal's structure and ground state.", "The gap in r²SCAN is typically 20 to 30% too narrow, by our tests."], "caution": "Some of these results are doubtful; see the notes after them.", "structure": {"cell": {"a": 10.496, "b": 7.831, "c": 7.132, "beta": 129.5}, "sites": [["Na", "4e", 0, 0.1776, 0.25], ["N", "8f", 0.2212, 0.4449, 0.8627], ["H", "4e", 0, 0.6556, 0.25], ["O", "8f", 0.1095, 0.3274, 0.7375], ["O", "8f", 0.1415, 0.0803, 0.0757], ["O", "8f", 0.1872, 0.4238, 0.418]], "relaxed_in": "r²SCAN", "starting_structure": "a calculated one from the Alexandria database"}, "values": {"filled_shells": {"N 2p": {"electrons_per_atom": 1.8, "centre_eV": -7.76, "lower_mark_eV": -8.7, "upper_mark_eV": -7.1}, "H 1s": {"electrons_per_atom": 0.5, "centre_eV": -9.3, "lower_mark_eV": -11.4, "upper_mark_eV": -4.4}, "O 2p": {"electrons_per_atom": 4.5, "centre_eV": -3.22, "lower_mark_eV": -8.5, "upper_mark_eV": -0.6}}, "shares_within_0.3_eV_of_the_valence_band_top_percent": {"O 2p": 99}, "shares_within_0.3_eV_of_the_conduction_band_bottom_percent": {"O 2p": 56, "N 2p": 39, "the rest": 5}, "shares_of_the_highest_filled_state_percent": {"O 2p": 100}, "shares_of_the_lowest_empty_state_percent": {"O 2p": 56, "N 2p": 38, "the rest": 6}}, "ground_state": {"method": "r²SCAN", "program": "our DFT code", "energy_above_hull_meV_per_atom": 25, "magnetic_order": "none"}, "notes_on_the_results": {"notes": ["What a shell has below the lowest energy that is counted, as in the 2s bands of N, O and F, is left out, so its count can be short. That limit may run through a band here, so the marks and centres of H 1s may depend on it."]}, "run_times": {"this_property": ["Our DFT code, r²SCAN single point with density of states (20 atoms, 5×5×5 k-mesh, 11×11×11 k-mesh for the density of states): 46 s on 16 vCPUs (Intel Xeon)."]}}